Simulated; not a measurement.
{"formula": "LiCaVF6", "space_group": "P312", "property": "magnetic ground state among collinear orders", "method": {"name": "r²SCAN+U (U = 1 eV on V)", "program": "dft", "known_error": "On oxides and halides with a U in our tests, it told rightly whether a magnet has a net moment or is an antiferromagnet in 158 of 184, missed measured ordered moments by 0.3 μB on average, and gave an order to 10 of 11 that really have none. Its competing phases and elements may have used any of our builds. Put on one zero, their energies agreed within 0.13 meV per atom in nine of ten, but about one magnetic run in fifty ended in another state."}, "notes": ["The moments are spins alone, and a site's is that within a sphere whose radius is about 0.4 of its atom's shortest bond.", "In our tests on five chlorides and bromides, the gap in r²SCAN with a U was up to 1.5 eV too narrow. We have tested no fluoride, whose gap may be several eV too narrow."], "caution": "Some of these results are doubtful; see the notes after them.", "values": {"magnetic_order": "ferromagnetic", "kind_of_order_is_decided_in_this_method": false, "net_moment_μB_per_formula_unit": 2.0, "magnetisation_T": 0.21, "site_moments_μB": {"V": 1.54}, "list_of_orders": [{"order": "spins opposed in all of the V–V pairs at 4.90 Å and 2/3 at 5.13 Å", "energy_meV_per_magnetic_atom": -0.1}, {"order": "spins opposed in none of the V–V pairs at 4.90 Å and 2/3 at 5.13 Å", "energy_meV_per_magnetic_atom": 0.0}, {"order": "spins opposed in half of the V–V pairs at 4.90 Å and 2/3 at 5.13 Å", "energy_meV_per_magnetic_atom": 0.0}, {"order": "spins opposed in all of the V–V pairs at 4.90 Å and none at 5.13 Å", "energy_meV_per_magnetic_atom": 0.0}, {"order": "parallel spins", "energy_meV_per_magnetic_atom": 0}]}, "structure": {"cell": {"a": 5.126, "c": 4.901}, "sites": [["Li", "1a", 0, 0, 0], ["Ca", "1d", "1/3", "2/3", 0.5], ["V", "1e", "2/3", "1/3", 0], ["F", "6l", 0.3447, 0.026, 0.7794]], "relaxed_in": "r²SCAN+U (U = 1 eV on V)", "starting_structure": "a calculated one from the Alexandria database"}, "ground_state": {"method": "r²SCAN+U", "program": "dft", "energy_above_hull_meV_per_atom": 0}, "notes_on_the_results": {"notes": ["By their coarse meshes of k-points, the list's energies can be several meV off.", "The lowest orders that were compared lie within 1 meV per magnetic atom of each other, so in this method the crystal would order only below about 10 K, if at all, unless other pairs of spins couple more strongly.", "The magnetic order is undecided, since the lowest states are too close to rank with confidence. One of them has opposed spins and no net moment, and the values are for another.", "No state is clearly lower than this one, of those found from six collinear starts. The list's distances and energies, per V, are from rougher runs with fewer k-points, on the structure relaxed from parallel spins. With the full k-points, and relaxed only where that promised a gain, the best other state lies 0.1 meV per V lower. That is so slight that parallel spins are shown by convention. The gap depends on the order: in r²SCAN+U and on the same k-points, another state, with opposed spins and no net moment, has a gap that is 0.07 eV wider. The list leaves out the state without moments, which lies at +2252.", "The electrons with a U may settle in several states, and this is the lowest that a search found in this cell."]}}